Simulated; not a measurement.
{"formula": "CuI", "space_group": "F-43m", "property": "relaxed structure and formation energy", "method": {"name": "r²SCAN+rVV10", "program": "our DFT code", "known_error": "On compounds with a large volume per atom in our tests, it missed measured formation enthalpies by 0.06 eV per atom and volumes by 1.7% on average. Its competing phases and elements may have used any of our builds. Put on one zero, their energies agreed within 0.13 meV per atom in nine of ten, but about one magnetic run in fifty ended in another state."}, "notes": ["A learned potential took the relaxation's first steps, and DFT finished it. No distortion of lower symmetry was looked for, except any that an order of spins or orbitals brings, so the crystal may be unstable against one.", "The values with spin–orbit coupling rest on a further run, with no atom moved. All the others leave it out. In our tests on six compounds, our DFT code and VASP differed by 0.01 eV per atom on average in the coupling's effect on the formation energy.", "The hull is built from a list of measured and predicted phases of these elements, in the same method. Most of those were relaxed by a learned potential and then loosely by DFT, which in a few left the potential's cell as it was.", "In our tests the cohesive energies of 22 transition metals missed by 0.4 eV per atom on average, and a compound carries its elements' errors in proportion.", "The formation energy is relative to fcc Cu and solid I₂.", "A real form can lie above another if it is made at high pressure or temperature. DFT can also misrank two forms, as r²SCAN puts rutile above anatase, and hcp Co above bcc.", "r²SCAN binds monovalent Cu in halides too weakly against divalent Cu and the metal, by 0.3 to 0.5 eV for each Cu atom in our tests against measurement. So it makes the real CuCl, CuBr and CuI unstable, and halides with less Cu too stable.", "r²SCAN+rVV10 puts Cu's and Ag's filled d levels too high, so such a compound's gap is typically 1 to 2 eV too narrow, and can close.", "With spin–orbit coupling a gap in r²SCAN+rVV10 is usually too narrow, so it needn't be nearer the real one than the gap without."], "values": {"formation_energy_eV_per_atom": -0.168, "energy_above_hull_meV_per_atom": 26, "cohesive_energy_eV_per_atom": 2.96, "band_gap_eV": 1.68, "gap_is_direct": true, "least_direct_gap_eV": 1.68, "density_g_per_cm3": 5.91, "volume_Å3_per_atom": 26.74, "magnetic_order": "none", "formation_energy_with_spin_orbit_eV_per_atom": -0.152, "band_gap_with_spin_orbit_eV": 1.53, "least_direct_gap_with_spin_orbit_eV": 1.53, "dimensions_of_bonding": 3, "is_polar": false, "nearest_neighbours_Å": {"Cu–I": 2.59}, "neighbours": {"Cu": "4 I at 2.59 Å [CuI₄ tetrahedron]", "I": "4 Cu at 2.59 Å"}, "lowest_mixture_of_other_formulas": [{"formula": "Cu4I5", "space_group": "I-4", "share_of_atoms": 0.9, "formation_energy_eV_per_atom": -0.215, "structure_is_from": "OQMD"}, {"formula": "Cu", "share_of_atoms": 0.1}], "energy_above_that_mixture_meV_per_atom": 26}, "measured": ["Measured at an unlisted temperature: a = 6.054 Å (Hull and Keen, Physical Review B, 1994; COD 9013920). The relaxed volume is 3.6% smaller.", "The measured band gap is 3.12 eV, at an unstated temperature, taken here to be of the form with space group F-43m (quoted by Jana and Śmiga, arXiv:2611.38481, 2026).", "The measured binding energy of the exciton is about 0.058 eV (quoted by Serrano et al., arXiv:cond-mat/0109453, 2001).", "The measured electron mass is 0.3 mₑ (quoted by Ahn and Park, Scientific Reports, 2016).", "The measured bulk modulus is 36.6 GPa (quoted by Gopakumar et al., arXiv:1612.07068, 2016).", "The measured Debye temperature is 168 K, by adiabatic calorimetry, on a polycrystal (Vardeny et al., Physical Review B, 1978).", "The measured heat capacity is 27.05 J/(K·mol of atoms), at 298 K (quoted by the CRC Handbook of Chemistry and Physics, 2000).", "The measured standard entropy is 48.35 J/(K·mol of atoms), at 298 K (quoted by the CRC Handbook of Chemistry and Physics, 2000).", "The measured thermal conductivity of the lattice is 1.68 W/(m K), at 300 K, on a bulk sample (quoted by Knoop et al., arXiv:2209.01139, 2022).", "The measured highest Raman-active phonon that isn't an LO mode is 133 cm⁻¹, at about 10 K, by Raman scattering, on a single crystal (Hildebrandt et al., arXiv:2305.18931, 2023).", "The measured static permittivity is 6.5 (quoted by Willis et al., Chemistry of Materials, 2023).", "The measured electronic permittivity is 4.84 (quoted by Vardeny and Brafman, Physical Review B, 1980).", "The measured refractive index is 2.313, for light of 671 nm (assessed by Fleischer et al., U.S. Geological Survey Bulletin 1627, 1984).", "The measured hole mobility is 43.9 cm²/(V s), with 4.3 × 10¹⁶ holes per cm³, by the Hall effect, on a single crystal (quoted by Willis et al., Chemistry of Materials, 2023).", "A measured gap includes the effects of vibrations and of spin–orbit coupling, which usually narrow it, and an optical one is lower again by the exciton's binding. Where the gap is indirect, a value that isn't said to be direct or indirect may be the lowest direct gap.", "Measured: band gap 3.0 eV.", "Measured: band gap 3.12 eV (zincblende, direct, T up to about 10 K).", "Measured: band gap 3.1 eV (zincblende).", "Measured: band gap 3.12 eV (γ, cubic, direct, at low temperature).", "Measured: band gap 3.1 eV (approximate value).", "Measured: cohesive energy 123 kcal/mol.", "Measured: cohesive energy 125 kcal/mol (thermochemical cycle).", "Measured: density 5.63 g/cm³ (marshite).", "Measured: density 5.63 g/cm³ (298 K).", "Measured: density 5.62 g/cm³ (cubic).", "Measured: formation enthalpy -67.8 kJ/mol (marshite, 298 K).", "Measured: formation enthalpy -67.8 kJ/mol (298.15 K).", "Measured: formation enthalpy -68.2 kJ/mol (298 K).", "Measured: volume 27.74 Å³/atom (diffraction).", "Measured: volume 29.08 Å³/atom (diffraction)."], "structure": {"cell": {"a": 5.981}, "sites": [["Cu", "4a", 0, 0, 0], ["I", "4c", 0.25, 0.25, 0.25]], "relaxed_in": "r²SCAN+rVV10", "before_relaxation": {"source": "a measured one from the Crystallography Open Database", "space_group": "F-43m", "cell": {"a": 6.054}, "sites": [["Cu", "4a", 0, 0, 0], ["I", "4c", 0.25, 0.25, 0.25]]}}, "notes_on_the_results": {"notes": ["Through its 4 I, Cu shares corners with 12 Cu (Cu–I–Cu 109°).", "Another structure of this formula, one from the Materials Project in space group P3m1, lies 12 meV per atom below the crystal. That structure has a formation energy of −0.180 eV per atom and 26.2 Å³ per atom, and is listed with 12 atoms in its primitive cell. On its own mesh of k-points, that structure's gap is 2.1 eV in r²SCAN+rVV10. The Materials Project or the COD lists a sample in that space group.", "The relaxed crystal is itself among the listed phases, one from the Materials Project, and the Materials Project or the COD lists a sample in its space group.", "No moments survive from a start with parallel spins.", "The band gap is direct, at Γ."]}, "run_times": {"relaxation_and_ground_state": ["Our DFT code, r²SCAN+rVV10 single point, 3 runs (2 atoms): from 4 s (6×6×6 k-mesh, spin-polarised) to 4 s (5×5×5 k-mesh) on 4 vCPUs, summing to 12 s.", "Our DFT code, r²SCAN+rVV10 relaxation (2 atoms, 6×6×6 k-mesh, 5 steps): 11 s on 4 vCPUs (Intel Xeon).", "Our DFT code, r²SCAN+rVV10 single point with band energies, 2 runs (2 atoms, 6×6×6 k-mesh): 3 s (bands at 8 k-points) and 5 s (bands at 45 k-points) on 4 vCPUs (AMD EPYC).", "Our DFT code, r²SCAN+rVV10+SOC single point with band energies, 2 runs (2 atoms, 5×5×5 k-mesh): 3 s (bands at 6 k-points) and 6 s (with a search for the band edges over many further k-points) on 4 vCPUs.", "Together these used 2.7 vCPU-minutes."]}}